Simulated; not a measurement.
{"formula": "LiAlSi", "space_group": "F-43m", "property": "surface energy and band edges", "of": {"face": "(3 1 1)", "terminations": ["half a plane of Si, with Al at 0.45 Å beneath it as cut", "half a plane of Si, with Li at 0.45 Å beneath it as cut"]}, "method": {"name": "r²SCAN on a slab, with HSE06 for the band edges that are marked so", "program": "dft", "known_error": "In our tests on ten faces, ionisation energies were on average 0.4 eV off in HSE06 and 0.8 in r²SCAN, and up to 1.1 and 1.7 too low (MgO), and seven faces' affinities 0.3 and 0.4 eV off on average, and up to 0.9 and 1.2; the surface energy is untested."}, "notes": ["The band edges given are the crystal's own.", "The surface stress is rough: in our test on one face of a metal, it went from 0.8 to 1.9 N/m with the mesh and the thickness.", "The cut leaves half of one plane on each side, and a face that ends in a whole plane can have very different values.", "The slab's two sides differ, so its energy and stress are their means, and any pair of numbers is in the order of the terminations.", "The slab is bare and stoichiometric. A learned potential (PET-OMat) chose its cut and starting positions, from which r²SCAN relaxed it, with its middle held. A reconstruction may have been missed."], "caution": "Some of these results are doubtful; see the notes after them.", "structure": {"cell": {"a": 5.918}, "sites": [["Li", "4a", 0, 0, 0], ["Al", "4b", 0.5, 0.5, 0.5], ["Si", "4c", 0.25, 0.25, 0.25]], "relaxed_in": "r²SCAN", "starting_structure": "a measured one from the Crystallography Open Database", "slab": {"atoms": 72, "thickness_A": 21.4, "surface_cell": {"a": 7.25, "b": 8.37, "gamma": 73.2}}}, "values": {"mean_surface_energy_J_per_m2": 1.31, "ionisation_energy_eV": [4.16, 3.82], "electron_affinity_eV": [3.84, 3.51], "ionisation_energy_hse06_eV": [4.23, 3.94], "electron_affinity_hse06_eV": [3.75, 3.46], "work_function_eV": [4.24, 3.91], "mean_tensile_surface_stress_averaged_over_directions_N_per_m": 1.0, "outer_atoms_move_out_from_slab_middle_A": [{"Si": 0.04}, {"Si": 0.08}]}, "ground_state": {"method": "r²SCAN", "program": "dft", "energy_above_hull_meV_per_atom": 0, "magnetic_order": "none"}, "notes_on_the_results": {"notes": ["Relaxing forms new Li–Li bonds of 2.80 Å.", "It moves Li atoms by up to 2.1 Å, so the values are of a face that has rearranged, and may no longer end as it was cut.", "The slab has no gap, because its faces have states of their own or charge passes between them. Moments or a larger reconstruction could open a gap and lower the energy.", "HSE06 was run on a mesh that is coarse for a slab with no gap, so its band edges are less sure.", "The cut breaks 10.3 Al–Si (2.56 Å) and 10.3 Li–Si (2.56 Å) bonds per nm², besides 17.2 Li–Al (2.96 Å) contacts, for the two new faces together.", "Another cut of this face gives 1.24 J/m², as the mean of its two sides.", "Another cut of this face gives 1.14 J/m², as the mean of its two sides.", "The remaining notes are on the crystal's structure and ground state.", "In r²SCAN, a gap as narrow as this crystal's is often half the real one, or less."]}, "run_times": {"this_property": ["The learned potential PET-OMat, first guess at the structure, which DFT may not use (3 atoms): 11 s on 4 vCPUs (AMD EPYC).", "The learned potential PET-OMat, screening and relaxations of candidate slabs, 5 runs (at most 128 atoms): from 41 s to 96 s (both of those: 1 face) on 16 vCPUs, summing to 5.6 min.", "r²SCAN single point, 11 runs: from 6 s (3 atoms, 490 k-points) to 60 s (6 atoms, 2,002 k-points) on 4 vCPUs (AMD EPYC), summing to 3.7 min.", "r²SCAN single point, 30 runs: from 10 s (54 atoms, 6 k-points, cell with vacuum) to 2.3 min (72 atoms, 56 k-points, cell with vacuum) on 16 vCPUs (AMD EPYC), summing to 21 min.", "r²SCAN single point, 4 runs: from 9 s (3 atoms, 3,211 k-points) to 33 s (3 atoms, 3,744 k-points) on 4 vCPUs, summing to 1.7 min.", "r²SCAN relaxation in a fixed cell, 18 runs (cell with vacuum): from 10 s (21 atoms, 24 k-points, 5 steps) to 2.0 min (72 atoms, 25 k-points, 6 steps) on 16 vCPUs (AMD EPYC), summing to 12 min.", "r²SCAN single point with band energies, 5 runs (cell with vacuum): from 24 s (42 atoms, 25 k-points, bands at 28 k-points) to 65 s (42 atoms, 91 k-points, bands at 26 k-points) on 16 vCPUs (AMD EPYC), summing to 3.9 min.", "r²SCAN single point with band energies (3 atoms, 7×7×7 k-mesh, bands at 1 k-point): 3 s on 4 vCPUs (AMD EPYC).", "HSE06 single point with band energies (3 atoms, 7×7×7 k-mesh, bands at 2 k-points): 4 s on 16 vCPUs (AMD EPYC).", "HSE06 single point, 7 runs (cell with vacuum): from 21 s (21 atoms, 20 k-points) to 1.7 min (54 atoms, 9 k-points) on 16 vCPUs (AMD EPYC), summing to 6.2 min.", "Together these used 13 vCPU-hours.", "These runs were for 9 cuts of its faces together."]}}